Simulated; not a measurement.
{"formula": "Ni31Si12", "space_group": "P321", "property": "Bader charges", "method": {"name": "r²SCAN, with Bader's analysis of the density", "program": "our DFT code", "known_error": "In our tests on over 100 crystals, our DFT code's and VASP's mean charges of an element differed by 0.01 e in the median, and by about 0.3 e at most, in perchlorates, where our DFT code's match a calculation with all the electrons."}, "notes": ["Sites are numbered by element in the order of the structure's list, and are given only where an element's atoms differ by 0.05 e or more.", "A Bader charge is not an oxidation state: in a salt it's usually smaller, and in an alloy it also counts how the atoms share the space.", "Our own script averages the atoms' charges, and gives any maximum of the density on a bond between two like atoms of a non-metal or metalloid to those atoms.", "Electrons between the atoms, as in an electride, count as an atom's unless the density has a maximum there."], "values": {"mean_charges_e": {"Ni": -0.2, "Si": 0.51}, "charges_of_unlike_sites_e": {"Ni1": -0.29, "Ni2": -0.21, "Ni3": -0.28, "Ni4": -0.15, "Ni5": -0.36, "Ni6": -0.17, "Ni7": -0.1, "Ni8": -0.14, "Si1": 0.51, "Si2": 0.61, "Si3": 0.49, "Si4": 0.53, "Si5": 0.45}, "mean_basin_volumes_Å3": {"Ni": 10.8, "Si": 10.4}}, "structure": {"cell": {"a": 6.596, "c": 12.156}, "sites": [["Ni", "1a", 0, 0, 0], ["Ni", "2c", 0, 0, 0.4028], ["Ni", "2d", "1/3", "2/3", 0.0669], ["Ni", "2d", "1/3", "2/3", 0.573], ["Ni", "6g", 0.0335, 0.3577, 0.1949], ["Ni", "6g", 0.0364, 0.7022, 0.6979], ["Ni", "6g", 0.0604, 0.6921, 0.9036], ["Ni", "6g", 0.0792, 0.4127, 0.4047], ["Si", "2c", 0, 0, 0.207], ["Si", "2d", "1/3", "2/3", 0.2734], ["Si", "2d", "1/3", "2/3", 0.7748], ["Si", "3e", 0.3509, 0, 0], ["Si", "3f", 0.682, 0, 0.5]], "relaxed_in": "r²SCAN", "starting_structure": "a measured one from the Crystallography Open Database"}, "ground_state": {"method": "r²SCAN", "program": "our DFT code", "energy_above_hull_meV_per_atom": 2, "magnetic_order": "none"}, "run_times": {"this_property": ["Our DFT code, r²SCAN single point with Bader charges (43 atoms, 243 k-points): 3.2 min on 16 vCPUs (AMD EPYC)."]}}